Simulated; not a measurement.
{"material": "amorphous ZrO₂", "defect": "interstitial C", "method": "These results are calculated by density functional theory, in the hybrid HSE06 unless a key names another functional. The film is modelled by 6 periodic cells, with no surface, which were chosen from 12 for a low energy and a wide gap. First the learned potential PET-MAD-S 1.6 quenched them from the melt at about 70 K/ps, with springs to keep hot anions from pairing. r²SCAN then aged each by keeping whichever of over 100 local disturbances lowered it, and r²SCAN+rVV10 relaxed it to zero stress. Plain r²SCAN then relaxed its atoms once more. Each site is a random hollow of a cell. The film only relaxes about the defect, and isn't melted or annealed with it, so an impurity that was there during growth may be bonded otherwise. The search can move the defect by a bond or more, and to another place at each charge. Our plane-wave PAW DFT code relaxed each charge at fixed volume and spin, first in r²SCAN (500 eV) from distorted starts and from the neighbouring charges' structures, and then in HSE06 (450 eV) from the best of those, at Γ. Spin–orbit coupling and zero-point motion are left out. Charged cells have Kumagai and Oba's correction, and vertical levels that of Gake et al., both in our own code, with the film's dielectric constants from perturbation theory in r²SCAN, at Γ in one to three of its cells.", "known_error": "In our tests, mostly on vacancies, H and main-group guests in oxides and nitrides, a site's thermodynamic level in HSE06 moved by 0.05 eV in VASP at the same structures (root mean square), by 0.2 in a cell four times as large, and by 0.2 with 60% more starts, which moved a mean of six sites by 0.1. Most hardly moved, and a few by 1 eV or more. Those starts moved HSE06's vertical levels by 0.4 eV, and formation energies in both HSE06 and r²SCAN by 0.2, apart from two sites in Si₃N₄. Where we compared them, HSE06's gaps of such cells lay from about 1.5 eV under measured ones (SiO₂ and AlN) to about 1 over (Nb₂O₅), so whether a level near an edge is in a real film's gap isn't settled.", "check_against_measurements": "In HSE06, eleven vertical levels in amorphous oxides were 0.9 eV from measured absorption, photoemission and detrapping energies (root mean square), which misses our bar of 0.6, though an absorption also has the attraction that these leave out. The error in a change was 1.2 eV, against 2.1 for predicting none. HSE06's thermodynamic levels in two silicate glasses failed against redox potentials in melts: under 80% of pairs were in order, and changes were worse than predicting none. A melt compensates each charge and these cells don't, and the errors follow the defect's charge, by about 1 eV for each unit.", "warnings": [], "definitions": "A level is the Fermi level at which two relaxed charges are equal in energy, whatever barrier lies between them. A vertical level keeps the atoms of its first charge, and has no attraction between electron and hole. Each method's edges are its own highest filled and lowest empty levels of the same cell with nothing added. They can be tail states, and they and the film's own traps can lie on the miscoordinated atoms that a fast quench leaves. U is the level at which a charge gains an electron less that at which it loses one. It is given only at sites where every carrier is on or beside the defect, and the spin on the C changes in both steps with no bond between anions made or broken, so its mean needn't be the difference of the mean levels. A carrier counts as spread if under about half of it lies in a sphere of 15 atoms' volume. So small a cell can't hold a shallow, hydrogen-like state. A state with no unpaired electron is spin-restricted. Each method has its own state of each charge, which is the lowest that it found, except that one with a spread carrier has to be 0.7 eV lower to count, and one with a carrier trapped elsewhere 0.5 eV. Charges that weren't tried can be lower, as the film itself can trap further carriers. A bond is any contact within 0.45 Å of the covalent radii's sum that no third atom bridges at over 80°. Formation energies have the Fermi level at the method's own valence edge, and exchange atoms with graphite. They leave out what the glass itself gained, where undoing the defect shows a gain. If the C held all the change, its formal valence would be the charge.", "charges_tried": ["+4", "+3", "+2", "+1", "0", "−1", "−2", "−3", "−4"], "sites": 6, "levels": [{"charges": "+4/+3", "above_valence_edge_in_hse06_ev": {"mean": 3.62, "standard_deviation": 0.54, "sites": 6}, "below_conduction_edge_in_hse06_ev": {"mean": 1.59, "standard_deviation": 0.54, "sites": 6}, "above_valence_edge_by_site_in_hse06_ev": [3.51, 4.17, 4.14, 3.52, 3.7, 2.7], "above_valence_edge_where_all_carriers_are_on_or_beside_the_defect_in_hse06_ev": {"mean": 3.64, "standard_deviation": 0.6, "sites": 5}, "above_valence_edge_in_r2scan_ev": {"mean": 2.67, "standard_deviation": 0.5, "sites": 6}, "notes_on_hse06": ["At 1 of the 6 sites a carrier lies mainly on the film's atoms beyond the defect's first neighbours at charge +3, in a trap that the film has anyway or that the defect made."]}, {"charges": "+3/+2", "above_valence_edge_in_hse06_ev": {"mean": 2.27, "standard_deviation": 0.46, "sites": 6}, "below_conduction_edge_in_hse06_ev": {"mean": 2.94, "standard_deviation": 0.36, "sites": 6}, "above_valence_edge_by_site_in_hse06_ev": [2.5, 2.86, 1.72, 1.86, 2.61, 2.03], "above_valence_edge_where_all_carriers_are_on_or_beside_the_defect_in_hse06_ev": {"mean": 2.35, "standard_deviation": 0.46, "sites": 5}, "above_valence_edge_in_r2scan_ev": {"mean": 1.48, "standard_deviation": 0.43, "sites": 6}, "notes_on_hse06": ["At 1 of the 6 sites a carrier lies mainly on the film's atoms beyond the defect's first neighbours at charge +3, in a trap that the film has anyway or that the defect made."]}, {"charges": "+2/+1", "above_valence_edge_in_hse06_ev": {"mean": 3.85, "standard_deviation": 0.22, "sites": 6}, "below_conduction_edge_in_hse06_ev": {"mean": 1.36, "standard_deviation": 0.34, "sites": 6}, "above_valence_edge_by_site_in_hse06_ev": [3.61, 3.6, 4.14, 4.07, 3.83, 3.84], "above_valence_edge_in_r2scan_ev": {"mean": 2.92, "standard_deviation": 0.2, "sites": 6}}, {"charges": "+1/0", "above_valence_edge_in_hse06_ev": {"mean": 3.5, "standard_deviation": 0.38, "sites": 6}, "below_conduction_edge_in_hse06_ev": {"mean": 1.71, "standard_deviation": 0.34, "sites": 6}, "above_valence_edge_by_site_in_hse06_ev": [3.08, 3.76, 3.84, 3.01, 3.84, 3.46], "above_valence_edge_in_r2scan_ev": {"mean": 2.73, "standard_deviation": 0.42, "sites": 6}, "notes_on_hse06": ["At 4 of the 6 sites neither charge is the lowest anywhere in the gap."]}, {"charges": "0/−1", "above_valence_edge_in_hse06_ev": {"mean": 3.81, "standard_deviation": 0.48, "sites": 6}, "below_conduction_edge_in_hse06_ev": {"mean": 1.4, "standard_deviation": 0.42, "sites": 6}, "above_valence_edge_by_site_in_hse06_ev": [3.95, 4.17, 4.21, 3.19, 4.13, 3.23], "above_valence_edge_in_r2scan_ev": {"mean": 2.92, "standard_deviation": 0.41, "sites": 6}, "notes_on_hse06": ["At 3 of the 6 sites neither charge is the lowest anywhere in the gap."]}, {"charges": "−1/−2", "above_valence_edge_in_hse06_ev": {"mean": 3.56, "standard_deviation": 0.25, "sites": 6}, "below_conduction_edge_in_hse06_ev": {"mean": 1.65, "standard_deviation": 0.24, "sites": 6}, "above_valence_edge_by_site_in_hse06_ev": [3.16, 3.78, 3.7, 3.35, 3.64, 3.71], "above_valence_edge_in_r2scan_ev": {"mean": 2.78, "standard_deviation": 0.25, "sites": 6}, "notes_on_hse06": ["At 1 of the 6 sites neither charge is the lowest anywhere in the gap."]}, {"charges": "−2/−3", "above_valence_edge_in_hse06_ev": {"mean": 4.78, "standard_deviation": 0.32, "sites": 6}, "below_conduction_edge_in_hse06_ev": {"mean": 0.43, "standard_deviation": 0.34, "sites": 6}, "above_valence_edge_by_site_in_hse06_ev": [4.8, 5.09, 5.2, 4.71, 4.38, 4.49], "above_valence_edge_in_r2scan_ev": {"mean": 3.8, "standard_deviation": 0.44, "sites": 6}, "notes_on_hse06": ["At 1 of the 6 sites it lies above the conduction edge, so charge −3 is at best metastable.", "At 1 of the 6 sites neither charge is the lowest anywhere in the gap."]}, {"charges": "−3/−4", "above_valence_edge_in_hse06_ev": {"mean": 3.32, "standard_deviation": 0.3, "sites": 6}, "below_conduction_edge_in_hse06_ev": {"mean": 1.89, "standard_deviation": 0.27, "sites": 6}, "above_valence_edge_by_site_in_hse06_ev": [3.38, 3.87, 3.36, 3.18, 3.07, 3.07], "above_valence_edge_in_r2scan_ev": {"mean": 2.62, "standard_deviation": 0.26, "sites": 6}}, {"charges": "+4/+2", "above_valence_edge_in_hse06_ev": {"mean": 2.94, "standard_deviation": 0.39, "sites": 6}, "below_conduction_edge_in_hse06_ev": {"mean": 2.26, "standard_deviation": 0.34, "sites": 6}, "above_valence_edge_by_site_in_hse06_ev": [3.01, 3.51, 2.93, 2.69, 3.16, 2.37], "above_valence_edge_in_r2scan_ev": {"mean": 2.07, "standard_deviation": 0.36, "sites": 6}}, {"charges": "+2/0", "above_valence_edge_in_hse06_ev": {"mean": 3.67, "standard_deviation": 0.23, "sites": 6}, "below_conduction_edge_in_hse06_ev": {"mean": 1.54, "standard_deviation": 0.26, "sites": 6}, "above_valence_edge_by_site_in_hse06_ev": [3.34, 3.68, 3.99, 3.54, 3.84, 3.65], "above_valence_edge_in_r2scan_ev": {"mean": 2.83, "standard_deviation": 0.27, "sites": 6}}, {"charges": "+1/−1", "above_valence_edge_in_hse06_ev": {"mean": 3.66, "standard_deviation": 0.39, "sites": 6}, "below_conduction_edge_in_hse06_ev": {"mean": 1.55, "standard_deviation": 0.34, "sites": 6}, "above_valence_edge_by_site_in_hse06_ev": [3.51, 3.97, 4.02, 3.1, 3.99, 3.34], "above_valence_edge_in_r2scan_ev": {"mean": 2.82, "standard_deviation": 0.39, "sites": 6}, "notes_on_hse06": ["At 4 of the 6 sites neither charge is the lowest anywhere in the gap."]}, {"charges": "0/−2", "above_valence_edge_in_hse06_ev": {"mean": 3.68, "standard_deviation": 0.3, "sites": 6}, "below_conduction_edge_in_hse06_ev": {"mean": 1.52, "standard_deviation": 0.24, "sites": 6}, "above_valence_edge_by_site_in_hse06_ev": [3.55, 3.98, 3.96, 3.27, 3.88, 3.47], "above_valence_edge_in_r2scan_ev": {"mean": 2.85, "standard_deviation": 0.28, "sites": 6}, "notes_on_hse06": ["At 1 of the 6 sites neither charge is the lowest anywhere in the gap."]}, {"charges": "−2/−4", "above_valence_edge_in_hse06_ev": {"mean": 4.05, "standard_deviation": 0.29, "sites": 6}, "below_conduction_edge_in_hse06_ev": {"mean": 1.16, "standard_deviation": 0.29, "sites": 6}, "above_valence_edge_by_site_in_hse06_ev": [4.09, 4.48, 4.28, 3.95, 3.72, 3.78], "above_valence_edge_in_r2scan_ev": {"mean": 3.21, "standard_deviation": 0.31, "sites": 6}}, {"charges": "+2/−1", "above_valence_edge_in_hse06_ev": {"mean": 3.72, "standard_deviation": 0.26, "sites": 6}, "below_conduction_edge_in_hse06_ev": {"mean": 1.49, "standard_deviation": 0.25, "sites": 6}, "above_valence_edge_by_site_in_hse06_ev": [3.55, 3.84, 4.06, 3.42, 3.94, 3.51], "above_valence_edge_in_r2scan_ev": {"mean": 2.86, "standard_deviation": 0.29, "sites": 6}}, {"charges": "+2/−2", "above_valence_edge_in_hse06_ev": {"mean": 3.68, "standard_deviation": 0.24, "sites": 6}, "below_conduction_edge_in_hse06_ev": {"mean": 1.53, "standard_deviation": 0.23, "sites": 6}, "above_valence_edge_by_site_in_hse06_ev": [3.45, 3.83, 3.97, 3.4, 3.86, 3.56], "above_valence_edge_in_r2scan_ev": {"mean": 2.84, "standard_deviation": 0.26, "sites": 6}}, {"charges": "+2/−4", "above_valence_edge_in_hse06_ev": {"mean": 3.8, "standard_deviation": 0.21, "sites": 6}, "below_conduction_edge_in_hse06_ev": {"mean": 1.41, "standard_deviation": 0.2, "sites": 6}, "above_valence_edge_by_site_in_hse06_ev": [3.66, 4.05, 4.07, 3.58, 3.82, 3.63], "above_valence_edge_in_r2scan_ev": {"mean": 2.96, "standard_deviation": 0.24, "sites": 6}}], "vertical_levels": [{"from_charge": "+4", "to_charge": "+3", "above_valence_edge_in_hse06_ev": {"mean": 4.57, "sites": 1}, "below_conduction_edge_in_hse06_ev": {"mean": 0.67, "sites": 1}, "above_valence_edge_by_site_in_hse06_ev": [null, null, null, null, null, 4.57], "notes_on_hse06": ["At 5 of the 6 sites there is no value, as a carrier lay away from the defect, the orbital nearest the gap wasn't the defect's, the changed state wasn't found on it, or a calculation failed. The mean leaves such sites out."]}, {"from_charge": "+3", "to_charge": "+4", "above_valence_edge_in_hse06_ev": {"mean": 0.92, "standard_deviation": 0.95, "sites": 5}, "below_conduction_edge_in_hse06_ev": {"mean": 4.33, "standard_deviation": 0.88, "sites": 5}, "above_valence_edge_by_site_in_hse06_ev": [0.96, 2.19, -0.35, null, 1.35, 0.45], "notes_on_hse06": ["At 1 of the 6 sites it lies within the valence band.", "At 1 of the 6 sites there is no value, as a carrier lay away from the defect, the orbital nearest the gap wasn't the defect's, the changed state wasn't found on it, or a calculation failed. The mean leaves such sites out."]}, {"from_charge": "+3", "to_charge": "+2", "above_valence_edge_in_hse06_ev": {"mean": 4.27, "standard_deviation": 0.33, "sites": 5}, "below_conduction_edge_in_hse06_ev": {"mean": 0.98, "standard_deviation": 0.28, "sites": 5}, "above_valence_edge_by_site_in_hse06_ev": [4.27, 4.72, 4.05, null, 4.44, 3.88], "notes_on_hse06": ["At 1 of the 6 sites there is no value, as a carrier lay away from the defect, the orbital nearest the gap wasn't the defect's, the changed state wasn't found on it, or a calculation failed. The mean leaves such sites out."]}, {"from_charge": "+2", "to_charge": "+3", "above_valence_edge_in_hse06_ev": {"mean": -0.03, "standard_deviation": 0.28, "sites": 5}, "below_conduction_edge_in_hse06_ev": {"mean": 5.24, "standard_deviation": 0.25, "sites": 5}, "above_valence_edge_by_site_in_hse06_ev": [-0.34, 0.41, -0.11, -0.16, 0.02, null], "notes_on_hse06": ["At 3 of the 6 sites it lies within the valence band.", "At 1 of the 6 sites there is no value, as a carrier lay away from the defect, the orbital nearest the gap wasn't the defect's, the changed state wasn't found on it, or a calculation failed. The mean leaves such sites out."]}, {"from_charge": "+2", "to_charge": "+1", "above_valence_edge_in_hse06_ev": {"mean": 4.98, "standard_deviation": 0.01, "sites": 2}, "below_conduction_edge_in_hse06_ev": {"mean": 0.23, "standard_deviation": 0.1, "sites": 2}, "above_valence_edge_by_site_in_hse06_ev": [4.97, null, 4.98, null, null, null], "notes_on_hse06": ["At 4 of the 6 sites there is no value, as a carrier lay away from the defect, the orbital nearest the gap wasn't the defect's, the changed state wasn't found on it, or a calculation failed. The mean leaves such sites out."]}, {"from_charge": "+1", "to_charge": "+2", "above_valence_edge_in_hse06_ev": {"mean": 2.03, "standard_deviation": 0.7, "sites": 6}, "below_conduction_edge_in_hse06_ev": {"mean": 3.18, "standard_deviation": 0.65, "sites": 6}, "above_valence_edge_by_site_in_hse06_ev": [1.52, 2.37, 3.0, 1.0, 2.06, 2.26]}, {"from_charge": "+1", "to_charge": "0", "above_valence_edge_in_hse06_ev": {"mean": 4.56, "standard_deviation": 0.39, "sites": 5}, "below_conduction_edge_in_hse06_ev": {"mean": 0.66, "standard_deviation": 0.36, "sites": 5}, "above_valence_edge_by_site_in_hse06_ev": [4.18, 4.53, null, 4.2, 4.82, 5.08], "notes_on_hse06": ["At 1 of the 6 sites there is no value, as a carrier lay away from the defect, the orbital nearest the gap wasn't the defect's, the changed state wasn't found on it, or a calculation failed. The mean leaves such sites out."]}, {"from_charge": "0", "to_charge": "+1", "above_valence_edge_in_hse06_ev": {"mean": 2.01, "standard_deviation": 0.54, "sites": 6}, "below_conduction_edge_in_hse06_ev": {"mean": 3.2, "standard_deviation": 0.49, "sites": 6}, "above_valence_edge_by_site_in_hse06_ev": [1.46, 2.9, 2.23, 1.61, 2.2, 1.68]}, {"from_charge": "0", "to_charge": "−1", "above_valence_edge_in_hse06_ev": {"mean": 4.72, "standard_deviation": 0.54, "sites": 2}, "below_conduction_edge_in_hse06_ev": {"mean": 0.39, "standard_deviation": 0.35, "sites": 2}, "above_valence_edge_by_site_in_hse06_ev": [null, null, null, 4.34, null, 5.1], "notes_on_hse06": ["At 4 of the 6 sites there is no value, as a carrier lay away from the defect, the orbital nearest the gap wasn't the defect's, the changed state wasn't found on it, or a calculation failed. The mean leaves such sites out."]}, {"from_charge": "−1", "to_charge": "0", "above_valence_edge_in_hse06_ev": {"mean": 2.15, "standard_deviation": 0.34, "sites": 6}, "below_conduction_edge_in_hse06_ev": {"mean": 3.05, "standard_deviation": 0.33, "sites": 6}, "above_valence_edge_by_site_in_hse06_ev": [1.65, 2.52, 2.26, 2.0, 2.51, 1.99]}, {"from_charge": "−1", "to_charge": "−2", "above_valence_edge_in_hse06_ev": {"mean": 4.7, "standard_deviation": 0.43, "sites": 6}, "below_conduction_edge_in_hse06_ev": {"mean": 0.51, "standard_deviation": 0.39, "sites": 6}, "above_valence_edge_by_site_in_hse06_ev": [4.2, 4.97, 5.04, 4.21, 5.17, 4.59]}, {"from_charge": "−2", "to_charge": "−1", "above_valence_edge_in_hse06_ev": {"mean": 2.4, "standard_deviation": 0.22, "sites": 6}, "below_conduction_edge_in_hse06_ev": {"mean": 2.81, "standard_deviation": 0.26, "sites": 6}, "above_valence_edge_by_site_in_hse06_ev": [2.15, 2.44, 2.34, 2.43, 2.24, 2.78]}, {"from_charge": "−3", "to_charge": "−2", "above_valence_edge_in_hse06_ev": {"mean": 2.09, "standard_deviation": 0.25, "sites": 6}, "below_conduction_edge_in_hse06_ev": {"mean": 3.12, "standard_deviation": 0.3, "sites": 6}, "above_valence_edge_by_site_in_hse06_ev": [1.79, 2.35, 2.32, 2.17, 2.12, 1.77]}, {"from_charge": "−3", "to_charge": "−4", "above_valence_edge_in_hse06_ev": {"mean": 4.72, "standard_deviation": 0.17, "sites": 6}, "below_conduction_edge_in_hse06_ev": {"mean": 0.48, "standard_deviation": 0.22, "sites": 6}, "above_valence_edge_by_site_in_hse06_ev": [4.45, 4.93, 4.83, 4.75, 4.78, 4.61]}, {"from_charge": "−4", "to_charge": "−3", "above_valence_edge_in_hse06_ev": {"mean": 2.2, "standard_deviation": 0.4, "sites": 6}, "below_conduction_edge_in_hse06_ev": {"mean": 3.01, "standard_deviation": 0.37, "sites": 6}, "above_valence_edge_by_site_in_hse06_ev": [2.29, 2.9, 2.26, 2.09, 1.9, 1.74]}], "u_by_charge_in_hse06_ev": {"+3": {"mean": -1.3, "standard_deviation": 0.67, "sites": 5}, "+2": {"mean": 1.46, "standard_deviation": 0.66, "sites": 5}, "+1": {"mean": -0.35, "standard_deviation": 0.43, "sites": 6}, "0": {"mean": 0.31, "standard_deviation": 0.36, "sites": 6}, "−1": {"mean": -0.26, "standard_deviation": 0.48, "sites": 6}, "−2": {"mean": 1.22, "standard_deviation": 0.38, "sites": 6}, "−3": {"mean": -1.45, "standard_deviation": 0.22, "sites": 6}}, "states_in_hse06": [{"charge": "+4", "sites_where_it_is_the_lowest_of_the_charges_tried_somewhere_in_the_gap": 6, "sites_by_unpaired_electrons": {"0": 6}, "bonds_of_the_added_C": {"O": {"mean_number": 3.2, "mean_length_angstrom": 1.3}}, "formation_energy_in_r2scan_ev": {"mean": -5.48, "standard_deviation": 1.35, "sites": 6}}, {"charge": "+3", "sites_by_where_its_carriers_lie": {"on or beside the defect": 5, "some trapped elsewhere in the film": 1}, "sites_where_it_is_the_lowest_of_the_charges_tried_somewhere_in_the_gap": 0, "sites_by_unpaired_electrons": {"1": 6}, "sites_by_element_with_most_spin": {"C": 5, "Zr": 1}, "the_guests_spin_and_bonds_are_of": "the 5 of these sites with no carrier elsewhere", "spin_on_the_added_C_where_the_state_has_unpaired_electrons": {"mean": 0.5, "standard_deviation": 0.11, "sites": 5}, "bonds_of_the_added_C": {"O": {"mean_number": 2.8, "mean_length_angstrom": 1.33}, "Zr": {"mean_number": 0.6, "mean_length_angstrom": 2.52}}, "formation_energy_in_r2scan_ev": {"mean": -2.82, "standard_deviation": 0.88, "sites": 6}}, {"charge": "+2", "sites_by_where_its_carriers_lie": {"on or beside the defect": 6}, "sites_where_it_is_the_lowest_of_the_charges_tried_somewhere_in_the_gap": 6, "sites_by_unpaired_electrons": {"0": 6}, "bonds_of_the_added_C": {"O": {"mean_number": 2.0, "mean_length_angstrom": 1.29}, "Zr": {"mean_number": 1.0, "mean_length_angstrom": 2.42}}, "formation_energy_in_r2scan_ev": {"mean": -1.34, "standard_deviation": 0.93, "sites": 6}}, {"charge": "+1", "sites_by_where_its_carriers_lie": {"on or beside the defect": 6}, "sites_where_it_is_the_lowest_of_the_charges_tried_somewhere_in_the_gap": 1, "sites_by_unpaired_electrons": {"1": 6}, "sites_by_element_with_most_spin": {"C": 6}, "spin_on_the_added_C_where_the_state_has_unpaired_electrons": {"mean": 0.49, "standard_deviation": 0.06, "sites": 6}, "bonds_of_the_added_C": {"O": {"mean_number": 1.8, "mean_length_angstrom": 1.34}, "Zr": {"mean_number": 1.7, "mean_length_angstrom": 2.4}}, "formation_energy_in_r2scan_ev": {"mean": 1.58, "standard_deviation": 0.79, "sites": 6}}, {"charge": "0", "sites_by_where_its_carriers_lie": {"on or beside the defect": 6}, "sites_where_it_is_the_lowest_of_the_charges_tried_somewhere_in_the_gap": 2, "sites_by_unpaired_electrons": {"0": 5, "2": 1}, "sites_by_element_with_most_spin": {"C": 1}, "spin_on_the_added_C_where_the_state_has_unpaired_electrons": {"mean": 0.93, "sites": 1}, "bonds_of_the_added_C": {"Zr": {"mean_number": 2.2, "mean_length_angstrom": 2.43}, "O": {"mean_number": 1.5, "mean_length_angstrom": 1.37}}, "formation_energy_in_r2scan_ev": {"mean": 4.31, "standard_deviation": 0.52, "sites": 6}}, {"charge": "−1", "sites_by_where_its_carriers_lie": {"on or beside the defect": 6}, "sites_where_it_is_the_lowest_of_the_charges_tried_somewhere_in_the_gap": 1, "sites_by_unpaired_electrons": {"1": 6}, "sites_by_element_with_most_spin": {"C": 6}, "spin_on_the_added_C_where_the_state_has_unpaired_electrons": {"mean": 0.55, "standard_deviation": 0.07, "sites": 6}, "bonds_of_the_added_C": {"Zr": {"mean_number": 3.2, "mean_length_angstrom": 2.37}, "O": {"mean_number": 1.0, "mean_length_angstrom": 1.35}}, "formation_energy_in_r2scan_ev": {"mean": 7.23, "standard_deviation": 0.51, "sites": 6}}, {"charge": "−2", "sites_by_where_its_carriers_lie": {"on or beside the defect": 6}, "sites_where_it_is_the_lowest_of_the_charges_tried_somewhere_in_the_gap": 5, "sites_by_unpaired_electrons": {"0": 6}, "bonds_of_the_added_C": {"Zr": {"mean_number": 3.7, "mean_length_angstrom": 2.3}, "O": {"mean_number": 1.0, "mean_length_angstrom": 1.43}}, "formation_energy_in_r2scan_ev": {"mean": 10.01, "standard_deviation": 0.6, "sites": 6}}, {"charge": "−3", "sites_by_where_its_carriers_lie": {"on or beside the defect": 6}, "sites_where_it_is_the_lowest_of_the_charges_tried_somewhere_in_the_gap": 0, "sites_by_unpaired_electrons": {"1": 6}, "sites_by_element_with_most_spin": {"C": 6}, "spin_on_the_added_C_where_the_state_has_unpaired_electrons": {"mean": 0.68, "standard_deviation": 0.04, "sites": 6}, "bonds_of_the_added_C": {"Zr": {"mean_number": 4.0, "mean_length_angstrom": 2.34}}, "formation_energy_in_r2scan_ev": {"mean": 13.8, "standard_deviation": 0.55, "sites": 6}}, {"charge": "−4", "sites_by_where_its_carriers_lie": {"on or beside the defect": 6}, "sites_where_it_is_the_lowest_of_the_charges_tried_somewhere_in_the_gap": 6, "sites_by_unpaired_electrons": {"0": 6}, "bonds_of_the_added_C": {"Zr": {"mean_number": 4.5, "mean_length_angstrom": 2.31}}, "formation_energy_in_r2scan_ev": {"mean": 16.43, "standard_deviation": 0.73, "sites": 6}}], "film": {"cells": 6, "atoms_in_a_cell": {"O": 72, "Zr": 36}, "atoms_of_all_its_cells_by_number_of_bonds_in_r2scan": {"O": {"2": 12, "3": 262, "4": 156, "5": 2}, "Zr": {"5": 6, "6": 79, "7": 109, "8": 21, "9": 1}}, "density_in_r2scan_rvv10_g_per_cm3": 5.51, "static_dielectric_constant_in_r2scan": 21.55, "electronic_dielectric_constant_in_r2scan": 4.72, "gap_in_hse06_ev": 5.21, "gap_in_r2scan_ev": 4.05, "cells_found_to_trap_one_hole_stably_with_nothing_added_in_hse06": "6 of 6", "level_of_that_hole_above_valence_edge_in_hse06_ev": {"mean": 0.97, "standard_deviation": 0.06, "sites": 6}, "cells_found_to_trap_one_electron_stably_with_nothing_added_in_hse06": "6 of 6", "level_of_that_electron_above_valence_edge_in_hse06_ev": {"mean": 4.61, "standard_deviation": 0.12, "sites": 6}}, "run_times": ["a batch of r²SCAN relaxations in our DFT code, 430 runs (108 to 109 atoms): 10 to 2,064 s each on 16 vCPUs (AMD EPYC, Intel Xeon).", "a batch of HSE06 relaxations in our DFT code, 83 runs (108 to 109 atoms): 42 to 849 s each on 16 vCPUs (AMD EPYC, Intel Xeon).", "a batch of HSE06 single points in our DFT code, 6 runs (109 atoms): 638 to 2,357 s each on 16 vCPUs (AMD EPYC)."]}